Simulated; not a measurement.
{"film": "amorphous In–Sn oxide (In:Sn = 9:1)", "defect": "an oxygen vacancy", "series": "Oxygen vacancies in amorphous In–Sn oxide (In:Sn = 9:1), from site to site", "method": "Plane-wave PAW DFT in our DFT code, at the one k-point (¼, ¼, ¼) and at the film's own fixed lattice. r²SCAN found the structures, with the middle of a smooth cutoff at 330 eV in the searches and then at 540 eV. HSE06, DD-PBE0 and HISS are single points at those structures, at 510 eV. DD-PBE0 has 1/ε∞ = 0.242 of exact exchange, by the film's calculated ε∞, and HISS is a double range-separated hybrid. An even number of electrons was relaxed without spin, and then tested for a lower magnetic state in r²SCAN, but in the hybrids only at saddles with a narrow gap. \"HSE06, relaxed\" is no single point, but has each structure converged again in HSE06. At each charge DFT relaxed starting structures about the site, and for a full shell that stayed there a learned potential proposed more. The lowest form at the site was taken, which needn't be the lowest in the cell. Where hops were searched, it then settled, step by step, into any lower minimum that it reaches with its electrons kept, either over less than 0.2 eV or, if that minimum is no hop away, by a way no higher than its lowest hop. Values are for the settled form unless they say otherwise. A vacancy lies at that O site of the perfect film which is left over when all O are matched to those by the least movement, so it can move while trapped electrons stay on some of the same metals. An ionised one often settles at another site, and its main level then includes that move. Annealing, which wasn't done, would let an ionised one find lower sites and the glass close up further about it, and so raise its levels. Where no other start held two electrons, some moved metals or an O by 1 to 3 Å to make room for them, and how fast such a form arises is unknown. A formation energy has the Fermi level at the conduction edge, counts O from ½O₂ and H from ½H₂ at rest, and has Kumagai and Oba's correction for a charge's images. A level (q/q′) is the Fermi level at which those charges tie. Levels are counted from the same method's conduction edge in the perfect cell, with its atoms at rest, so a negative one is in the gap and a positive one in the band. That edge is at Γ, from a 2×2×2 mesh. Electrons that spread over more than a quarter of the atoms are the band's, and give no value. Atoms' shares and charges, lengths and harmonic wavenumbers are r²SCAN's. A free energy adds the ideal gas and three modes for each atom that comes or goes, and no other change in the film's vibrations or edges. To see whether the glass itself had relaxed, each full shell's form was undone, with any missing O put back in the best of up to 25 holes. A form one hop away wasn't, and may include such a gain. It's the end of one of the lowest few hops, and others may end lower. A metal counts as bonded to O and to H within 2.65 and 2.45 Å for In and 2.6 and 2.35 Å for Sn. A bond to O is broken or made if it passes that by 0.15 Å on both sides. Coordinates are in Å from the O, the vacant site, the H or the middle of two H.", "film's_making": "The film is modelled by 6 cubic and periodic cells of 153 atoms, with no surface and no hydrogen of their own. They're fully oxidised (In at +3, Sn at +4), so no cation dopes them, and they have no carriers. A learned potential cooled each from a melt, at 30 K/ps from 1,900 to 700 K, at no pressure. Its cations began mixed at random, and cells so small can't show whether they would separate. 6 more of this film's cells were dropped for beginning to crystallise. r²SCAN relaxed the cells to zero pressure, though a cube keeps a shear stress, mostly of 1 to 2 GPa, and aged them: it put a vacancy (neutral, and +2) or a proton at each O, or a hydride beside each metal atom, relaxed, undid that and relaxed again, and kept forms that were over 0.04 eV lower with no O–O or metal–metal bond. A wider search can still find lower ones. A sputtered or ALD film isn't made so, and its structure may differ.", "known_errors": "A random sample of defects was repeated, across some tens of amorphous oxides of In or Sn with various other cations. At the same structures, 34 r²SCAN levels differed in VASP by 0.03 eV, and 70 formation energies by 0.05 (root mean squares; 2 and 4% of the gap). From each method's conduction edge, 136 levels lay on average 0.53 eV higher in r²SCAN than in the RPA with G₀W₀'s edge, and 0.38 higher in HSE06 (20 and 14% of G₀W₀'s gap). DD-PBE0's and HISS's differed from the RPA's by 2 and 4% of it (root mean squares), though their gaps are 19 and 23% wider. None of those was a one-electron level, or that of a hydroxyl's own search. The following tests are of the same methods in amorphous In–Ga–Zn oxides, and not in this film. At 34 sites r²SCAN's search was repeated with twice the effort and another seed. Of their 60 forms, 49 kept their energy within 0.05 eV. Seven came out lower, by up to 0.4 eV (about 30% of r²SCAN's gap), and four higher, by up to 0.75. Forms in five compositions were relaxed again in cells eight times as large, in r²SCAN at the lower cutoff and with no new search. Some bare vacancies then gave their electrons to the band, and fell by 0.4 to 1.5 eV (30% of r²SCAN's gap or more), so the small cell can hold forms that a film wouldn't. They were all three neutral ones whose filled level lay within 0.3 eV of the conduction edge, three of 13 from there to 0.7, and seven of nine at +1 within 0.6, but none of 13 deeper forms. With electrons kept at the defect, 39 levels moved by 0.05 eV (root mean square; 4% of that gap), and 81 formation energies by 0.06, but 20 others, in which more than five atoms move over 0.5 Å, by 0.18 (15%). Where the ionised vacancy barely stays at its site, how far it settles depends on the search. ", "lab_check": "Nothing that this method gives for defects in this film has been checked against measurements. Against six measured amorphous oxides with Sn or Mg, HSE06's gaps were on average 31% too narrow, and HISS's and DD-PBE0's 12 and 15% off (root mean squares). What follows is of the same method in oxides of In, Ga and Zn alone. We found no measured thermodynamic level or formation energy of this defect in an amorphous film, so those and their trends with composition are unchecked. In crystalline ZnO, each method makes the vacancy deep, with no stable +1 charge, as is observed. Its filled level's depth there was 32% (1.0 eV) less than its absorption peak's energy in HSE06, which misses our bar of 0.8 eV, and 9 to 11% less in DD-PBE0 and HISS. With no bar set, 53 neutral vacancies' filled levels in amorphous InGaZnO₄ were compared with the mean optical depths of states in two sorts of transistor, which were put down to vacancies only by comparison with DFT. On average HSE06's were 17 and 31% too shallow, DD-PBE0's 36 and 13% too deep, and HISS's within 15%. HSE06's gap of amorphous InGaZnO₄ is 21% under measured ones, and DD-PBE0's and HISS's are 8 to 9% over.", "cell": {"atoms": "In54 Sn6 O93", "side_Å": 12.66, "film's_density_g/cm³": 6.94}, "site": "cell 1, site 65 (In3Sn), an O that was chosen at random, apart from its cell's others", "that_O_in_the_perfect_film": {"its_metals_(and_how_many_O_each_has)": "Sn at 2.08 Å (6 O), In at 2.25 Å (6 O), In at 2.34 Å (6 O), In at 2.35 Å (6 O)", "Bader_charge_e": -1.32, "electron's_potential_energy_over_the_mean_at_O_eV": -0.03, "atoms_within_3.5_Å_xyz": "O 0.00 0.00 0.00; Sn -0.13 -0.32 -2.05; In 1.90 0.32 1.16; In -0.16 -2.29 0.46; In -1.34 0.84 1.74; O -1.20 -1.42 2.02; O 0.49 -2.19 -1.66; O 0.51 0.67 2.76; O 1.90 -2.10 0.79; O -2.21 -0.48 -2.06; O -1.89 2.38 0.39; O 1.72 0.49 -2.56; O -0.73 1.57 -2.61; O 3.22 -0.13 -0.37; In -2.58 1.61 -1.46; O 1.27 3.10 -0.63"}, "cell's_gap_eV": {"r²SCAN": 0.95, "HSE06": 1.93, "DD-PBE0": 2.54, "HISS": 2.89, "HSE06, relaxed": 1.98}, "calculated_static_permittivity_in_the_correction": 17.5, "charges": [{"charge": "+2", "starting_structures": "27, of which 2 went to another place or bonding", "film's_change": {"furthest_move": "O by 1.04 Å", "move_over_0.5_Å": "4 O", "bonds_broken": "3 In–O", "bonds_made": "2 In–O"}, "atoms_within_3.5_Å_xyz": "O -1.09 1.75 0.14; In 2.01 0.41 1.34; In -0.16 -2.45 0.53; O -1.12 -1.27 1.88; Sn -0.23 -0.50 -2.49; O 0.45 -2.10 -1.51; In -1.40 1.03 2.04; O 1.86 -1.89 0.88; O -2.16 -0.58 -1.91; O 2.95 0.10 -0.47; O 0.56 0.58 2.89; O 1.61 0.35 -2.78; In -2.47 1.56 -1.41; O -0.79 1.44 -2.86; In 2.71 -1.87 -1.16; O 1.93 2.51 1.47", "formation_energy_eV": {"r²SCAN": 2.5, "HSE06": 2.46, "DD-PBE0": 3.02, "HISS": 3.47, "HSE06, relaxed": 2.55}, "of_which_the_images'_correction_in_r²SCAN_eV": 0.31, "a_lower_form_one_hop_away": {"hop": "the vacancy moves", "barrier_in_r²SCAN_eV": 0.51, "formation_energy_eV": {"r²SCAN": 2.13, "HSE06": 2.24, "DD-PBE0": 2.8, "HISS": 3.44, "HSE06, relaxed": 2.35}}}, {"charge": "+1", "starting_structures": "7, of which 7 gave electrons to the conduction band", "no_form": "r²SCAN found none here, and the hybrids weren't tried."}, {"charge": "0", "starting_structures": "72, of which 51 gave electrons to the conduction band and 3 went to another place or bonding", "trapped_electrons": {"of_the_highest_filled_level": "Sn with 4 O has 29% (and gains 0.98 e)"}, "film's_change": {"furthest_move": "O by 0.86 Å", "move_over_0.5_Å": "2 O", "bonds_broken": "1 Sn–O", "bonds_made": "1 In–O"}, "atoms_within_3.5_Å_xyz": "Sn -0.15 -0.33 -1.77; In 1.98 0.30 1.23; O -1.20 -1.23 1.84; In -0.19 -2.51 0.58; O 0.46 0.73 2.63; In -1.54 1.15 2.01; O 0.43 -2.36 -1.52; O 1.82 -2.06 0.88; O -2.21 -0.46 -1.94; O -0.65 1.61 -2.51; O -1.92 2.41 0.40; O 3.26 -0.26 -0.27; O 1.27 3.06 -0.56; In -2.59 1.66 -1.43", "trapped_electrons'_Kohn–Sham_level_eV": {"r²SCAN": -0.24, "HSE06": -0.69, "DD-PBE0": -1.28, "HISS": -1.16, "HSE06, relaxed": -0.86}, "formation_energy_eV": {"r²SCAN": 3.74, "HSE06": 3.44, "DD-PBE0": 3.45, "HISS": 3.82, "HSE06, relaxed": 3.4}}], "level_(+2/0)_from_the_conduction_edge_eV": {"r²SCAN": 0.62, "HSE06": 0.49, "DD-PBE0": 0.21, "HISS": 0.17, "HSE06, relaxed": 0.43}, "that_level_with_the_lower_forms_one_hop_away_eV": {"r²SCAN": 0.8, "HSE06": 0.6, "DD-PBE0": 0.33, "HISS": 0.19, "HSE06, relaxed": 0.53}, "stable_charge_at_the_conduction_edge,_before_any_hop": {"r²SCAN": "+2", "HSE06": "+2", "DD-PBE0": "+2", "HISS": "+2", "HSE06, relaxed": "+2"}, "those_methods_agree_on_it": true, "notes": ["At charge 0, in r²SCAN, the highest filled level lies over the conduction edge or within 0.3 eV of it, so in a larger cell the band may take its electrons.", "At charge 0, r²SCAN's search found a way under 0.2 eV high on which it gives electrons to the conduction band.", "At charge 0, the first starts gave no form, so further ones moved metals or an O by 1 to 3 Å, and how fast this one arises is unknown.", "At charge 0, a start in which the vacancy went to another site lay 0.2 eV lower in the search."], "note_on_the_runs": "A run of rough relaxations has up to four, with the time of all and the steps of the longest.", "run_times": ["rough r²SCAN relaxations of a search, in our DFT code, 50 runs (152 to 153 atoms): 58 to 1,546 s each on 4 vCPUs (AMD EPYC, AMD EPYC 9755, Intel Xeon).", "relaxations with a learned potential, and not DFT, 2 runs (152 atoms): 6 to 7 s each on one shared H100.", "r²SCAN relaxation and single point, in our DFT code, 3 runs (152 to 153 atoms): 137 to 204 s each on 8 vCPUs (AMD EPYC).", "single points in HSE06, DD-PBE0, HISS, with the search for lower states, in our DFT code, 3 runs (152 to 153 atoms): 36 to 49 s each on one H100.", "HSE06 relaxation and single point, in our DFT code, 3 runs (152 to 153 atoms): 20 to 21 s each on one H100.", "the molecule O₂ in each method, in our DFT code (2 atoms): 290 s on 8 vCPUs (AMD EPYC).", "r²SCAN force constants by finite differences, in our DFT code (153 atoms): 167 s on 8 vCPUs (AMD EPYC).", "single points in r²SCAN, HSE06, DD-PBE0, HISS, with the search for lower states, in our DFT code (153 atoms): 130 s on one H100.", "single points in HSE06, with the search for lower states, in our DFT code (153 atoms): 33 s on one H100."]}